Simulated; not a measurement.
{"formula": "GdC2", "space_group": "I4/mmm", "property": "relaxed structure and ground state", "method": {"name": "r²SCAN+D4", "program": "dft", "in_general": "The crystal is relaxed with density functional theory in a plane-wave PAW code, using r²SCAN+D4, with spin. That is r²SCAN, a meta-GGA functional, with the D4 correction for dispersion forces. DFT starts from a learned potential's guess (PET-MAD or PET-OMat) where that lies near the starting structure, and from the starting structure too where the guess goes far. A few collinear magnetic orders are tried wherever a moment survives, and the relaxation keeps the starting symmetry unless such an order lowers it. All this is at 0 K, for perfectly ordered crystals, without zero-point energy, spin–orbit coupling or a Hubbard U. D4 adds an attraction between pairs of atoms, whose strength goes by their elements, their numbers of neighbours and their estimated charges, and a term for triples. For many elements the pairs' strength can change abruptly with the number of neighbours, which put steps of up to 40 meV per atom in the energies of their measured crystals as we scaled the cells. Such steps turned up with Be, Na, Mg, K, Ca, Cr, Mn, Fe, Co, Ni, Rb, Sr, Tc, Ru, Pd, In, Sn, Cs, Ba, Eu, Re, Os, Tl and Pb, though seldom with some of them. Smaller ones, of up to about 7 meV per atom, also turned up with some of the other elements, most often Mo and W."}, "values": {"volume_Å3_per_atom": 14.34, "density_g_per_cm3": 7.0, "formation_energy_eV_per_atom": -0.32, "band_gap_eV": 0.0, "magnetic_order": "antiferromagnetic", "net_spin_moment_μB_per_formula_unit": 0.0, "largest_atomic_spin_moment_μB": 6.93}, "structure": {"cell": {"a": 3.709, "c": 6.254}, "sites": [["Gd", "2a", 0, 0, 0], ["C", "4e", 0, 0, 0.3969]], "relaxed_in": "r²SCAN+D4", "starting_structure": "a calculated one from the Materials Project", "before_relaxation": {"space_group": "I4/mmm", "cell": {"a": 3.723, "c": 6.265}, "sites": [["Gd", "2a", 0, 0, 0], ["C", "4e", 0, 0, 0.3968]]}}, "notes_on_the_results": {"notes": ["Relaxed GdC₂: space group I4/mmm, 3 atoms in the primitive cell, 14.34 Å³ per atom, 7.00 g/cm³", "Neighbours: Gd has 10 C (2 at 2.48 and 8 at 2.70 Å) and 4 Gd at 3.71 Å. C has 1 C at 1.29 Å and 5 Gd (1 at 2.48 and 4 at 2.70 Å).", "Formation energy: −0.320 eV per atom, from ferromagnetic hcp Gd (space group P6_3/mmc) and graphite (space group P6_3/mmc).", "Magnetism: antiferromagnetic, with no net moment. Spins are parallel out to 3.71 Å, and opposed in all of the Gd–Gd pairs at 4.08 Å and in none at 5.25 Å. The spins form alternating (001) layers, 3.1 Å apart. The moments within atomic spheres, whose radii are about 0.4 of each atom's shortest bond and so grow with it, are Gd ±6.93 μB.", "This is the lowest state found from seven collinear starts. On the structure relaxed from parallel spins, rougher runs with fewer k-points give the states these energies in meV per Gd, by the share of Gd–Gd pairs that are opposed: this order (none at 3.71 Å, all at 4.08 Å and none at 6.25 Å), −18.5; half at 3.71 Å, half at 4.08 Å and all at 6.25 Å, −16.1; half at 3.71 Å, half at 4.08 Å and none at 6.25 Å, −9.0; none at 3.71 Å, half at 4.08 Å and all at 6.25 Å, −5.5; all at 3.71 Å, half at 4.08 Å and none at 6.25 Å, −0.3; parallel, 0. With each relaxed and with the full k-points, this state lies 20 meV per Gd below parallel spins. The list leaves out further states, from −0.1 up.", "Band gap (r²SCAN+D4): none, so it is a metal. The density of states at the Fermi level, averaged over about 0.1 eV, is 0.25 per eV per atom."]}, "run_times": {"this_calculation": ["r²SCAN+D4 single point, 10 runs (spin-polarised): from 3 s (3 atoms, 200 k-points) to 11 s (12 atoms, 216 k-points, light settings) on 4 vCPUs (AMD EPYC), summing to 60 s.", "r²SCAN+D4 single point (6 atoms, 2,744 k-points, spin-polarised): 6 s on 16 vCPUs (AMD EPYC).", "r²SCAN+D4 relaxation, 2 runs (spin-polarised): 7 s (3 atoms, 800 k-points, 5 steps) and 7 s (6 atoms, 392 k-points, 4 steps) on 4 vCPUs (AMD EPYC).", "r²SCAN+D4 relaxation (3 atoms, 5,488 k-points, spin-polarised, 5 steps): 8 s on 16 vCPUs (AMD EPYC).", "r²SCAN+D4 single point with band energies (6 atoms, 2,744 k-points, bands at 233 k-points, spin-polarised): 9 s on 16 vCPUs (AMD EPYC).", "Together these used 11 vCPU-minutes."]}}